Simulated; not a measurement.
{"material": "amorphous Sn₄₂Ga₂₉In₁₅Zn₁₄ oxide", "nominal_atomic_percent": {"Ga": 10.98, "In": 5.68, "O": 62.12, "Sn": 15.91, "Zn": 5.3}, "how_its_cells_were_made": "The learned potential PET-MAD-S 1.6 cooled 6 melts of about 100 atoms (starting temperature 3300 to 3700 K) at 73 to 81 K/ps, with its pressure corrected to DFT's, to 45% of their starting temperature, and then to 300 K in a few ps. VASP, in r²SCAN+rVV10 without spin, then relaxed each glass's atoms and volume at 0 K. Springs kept the hot anions from pairing. So fast a quench leaves more disorder than a real glass has, and the composition may really crystallise or unmix.", "cells": 6, "density": {"method": "The volume that VASP's r²SCAN+rVV10 gave after the learned potential's quench.", "known_error": "It was 4% from the measured density (root mean square) in 45 oxide glasses and dense films.", "g_per_cm3": 6.28}, "thermal_conductivity": {"method": "Calculated by the harmonic theory of Allen and Feldman, in r²SCAN+rVV10 without spin, by our plane-wave PAW DFT code. That relaxed each cell's atoms again at its volume, to 0.003 eV/Å, and found its force constants by perturbation theory, at 500 eV and Γ. They were interpolated to 4×4×4 wavevectors, with the long-ranged forces of the Born charges. A mode's diffusivity sums its couplings to the others by the heat flux, and we gave that sum's delta function a Gaussian's standard deviation of 1 to 1.1 meV, which is four spacings of the lower half of the modes. The modes have Bose–Einstein statistics, and the structure is frozen at every temperature. Anharmonicity, the long free paths of sound waves, any electrons' heat and a film's interfaces are left out.", "known_error": "It usually reads low, and it failed its check on films. For about 55 bulk oxide glasses at room temperature, it gave a median 0.8 of the measured value, and 0.65 to 1.1 for eight in ten. About a quarter of those were measured as diffusivities, which we multiplied by our own heat capacities. For 19 oxide and nitride films the median was 0.8 too, but that range was 0.5 to 1.6, and it predicted the changes between one laboratory's films no better than assuming none. In–Zn and In–Ga–Zn oxides read 0.45 to 0.75, and no oxide of Hf or Zr could be checked. Other temperatures are nearly unchecked, and the cold values can be much lower still, as Si₃N₄'s was at 100 K.", "numerical_tests": "In tests on three to fourteen oxide cells each, other k-points, a higher cutoff or HSE06 moved the value at 300 K by under 2%. Twice the atoms moved Al₂O₃'s by 2%, and SiO₂'s by −1 ± 8%. VASP's force constants, with our own sum, agreed within 3% in two cells.", "at_300_k_w_per_m_k": 0.839, "its_standard_error_over_the_cells": 0.01, "by_cell_at_300_k_w_per_m_k": {"1": 0.884, "2": 0.855, "3": 0.819, "4": 0.798, "5": 0.805, "6": 0.87}, "thermal_diffusivity_at_300_k_mm2_per_s": 0.328, "by_temperature_w_per_m_k": {"100 K": 0.457, "150 K": 0.609, "200 K": 0.714, "250 K": 0.787, "300 K": 0.839, "400 K": 0.902, "500 K": 0.936, "600 K": 0.957}}, "minimum_thermal_conductivity": {"method": "Cahill and Pohl's formula, for comparison, with the speeds of sound from Voigt's averages of VASP's r²SCAN+rVV10 elastic constants. For those a learned potential proposed how the ions follow a strain.", "known_error": "For about 75 oxides and nitrides, the value at 300 K was a median 1.0 times the measured one, and 0.7 to 1.6 for eight in ten. Such cells' Young's moduli average about a fifth under the measured ones, so the speeds are probably a tenth low.", "longitudinal_and_transverse_speeds_km_per_s": [5.41, 2.78], "at_300_k_w_per_m_k": 1.0, "at_high_temperature_w_per_m_k": 1.1}, "thermodynamics": {"method": "Our harmonic sums over the same r²SCAN+rVV10 modes of our DFT code, at constant volume.", "known_error": "They weren't checked against measurements. They leave out anharmonicity, expansion, the glass transition and the configurational entropy.", "heat_capacity_j_per_g_k": {"100 K": 0.173, "150 K": 0.257, "200 K": 0.323, "250 K": 0.372, "300 K": 0.408, "400 K": 0.454, "500 K": 0.48, "600 K": 0.496}, "vibrational_entropy_at_300_k_j_per_k_and_mole_of_atoms": 20.1, "zero_point_energy_mev_per_atom": 67.3}, "vibrations": {"method": "Our sums over the same harmonic r²SCAN+rVV10 modes and Allen–Feldman diffusivities of our DFT code, with the cells pooled. A participation ratio is 1 where all atoms share a mode's energy equally.", "known_error": "They weren't checked against measurements. In four cells of various glasses, VASP's wavenumbers agreed within about 5 cm⁻¹ (root mean square). So small a cell describes the lowest band poorly, and overstates a localised mode's participation ratio.", "columns": ["per cent of the modes", "their mean diffusivity in mm²/s", "per cent of the conductivity at 300 K", "their mean participation ratio at Γ", "per cent of the infrared intensity at Γ, by the Born charges of every cell"], "by_wavenumber_per_cm": {"0 to 50": [1.4, 1.025, 5.6, 0.17, 0.2], "50 to 100": [7.5, 0.508, 15.2, 0.27, 1.1], "100 to 150": [10.5, 0.438, 18.0, 0.31, 1.9], "150 to 200": [9.7, 0.393, 14.5, 0.38, 3.8], "200 to 250": [9.5, 0.341, 11.8, 0.4, 7.2], "250 to 300": [8.3, 0.276, 8.0, 0.4, 7.9], "300 to 350": [6.6, 0.211, 4.6, 0.35, 7.3], "350 to 400": [5.5, 0.192, 3.3, 0.27, 8.3], "400 to 450": [5.8, 0.223, 3.7, 0.24, 12.3], "450 to 500": [5.7, 0.24, 3.6, 0.25, 12.9], "500 to 550": [5.9, 0.246, 3.5, 0.25, 11.3], "550 to 600": [5.6, 0.241, 3.0, 0.24, 8.7], "600 to 650": [5.4, 0.219, 2.4, 0.22, 6.9], "650 to 700": [4.7, 0.193, 1.6, 0.19, 4.5], "700 to 750": [4.3, 0.141, 1.0, 0.13, 3.3], "750 to 800": [2.6, 0.058, 0.2, 0.07, 1.7], "800 to 850": [0.8, 0.022, 0.0, 0.03, 0.5], "850 to 900": [0.1, 0.01, 0.0, 0.01, 0.1]}}, "dielectric_response": {"method": "Perturbation theory in r²SCAN+rVV10 by our DFT code, on a shifted 2×2×2 mesh, with the ions' part from the harmonic modes at Γ. One soft mode can dominate that part in a cell, so these are medians over every cell.", "known_error": "These weren't themselves checked against measurements. In 356 oxide cells both constants were a median 2% above those of a method in VASP, whose static constant erred by about 25% against measured oxides. That one was 1.6 to 1.8 times too high for five of nine films with much La or Zr, and only 0.4 to 0.6 of the four highest measured constants, those of Nb₂O₅, SrTa₂O₆, LaLuO₃ and a bismuth borate.", "electronic_dielectric_constant": 4.13, "static_dielectric_constant": 14.6, "mean_born_charges_e": {"Ga": 3.04, "In": 3.36, "O": -2.07, "Sn": 4.05, "Zn": 2.18}}, "run_times": ["r²SCAN+rVV10 relaxation, perturbation theory with a field and Allen–Feldman sums in our DFT code, 6 runs (97 to 103 atoms): 513 to 1,037 s each on 16 vCPUs (AMD EPYC)."]}